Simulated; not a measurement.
{"formula": "Ba2OSe", "space_group": "Pmn2_1", "property": "point defect", "of": {"defect": "interstitial Se"}, "method": {"name": "DD-RSH-CAM supercell at one k-point, with the atoms held where r²SCAN+rVV10 left them after a search in PBEsol, and corrected for its size", "program": "VASP 6.6.1, with our DFT code for the band gap and the permittivities, and pydefect 0.10.1 for the correction"}, "notes": ["Charges from 0 to −2 were calculated, in a supercell of 48 atoms whose images lie 10.7 Å apart. There, at one mean-value k-point, away from Γ, VASP relaxed twelve defect structures with PBEsol, and then, with r²SCAN+rVV10, the best at each charge that the defect held. A relaxation stops, often at its first step in the second functional, once it is predicted to gain under 4 meV more in the first or 8 meV in the second, and that gain is counted. One that runs out of steps may have up to 50 meV left. The size correction (after Kumagai and Oba) uses a static permittivity of 13 to 22 by axis.", "Only its likeliest places were calculated, so a lower one may have been missed. Only the nearest neighbours are listed, so longer bonds may be left out.", "In our tests on nine oxides of Zn, Cd or main-group metals, DD-RSH-CAM's gap was always wider than the measured one, by 0.7 eV on average. So this gap may be too wide, and levels may lie nearer one edge or both than is given.", "The remaining notes are on the crystal's structure and ground state.", "The gap in r²SCAN+rVV10 is typically 20 to 30% too narrow, by our tests."], "caution": "Some of these results are doubtful; see the notes after them.", "structure": {"cell": {"a": 4.107, "b": 8.483, "c": 6.553}, "sites": [["Ba", "2a", 0, 0.07, 0], ["Ba", "2a", 0, 0.6508, 0.0856], ["O", "2a", 0, 0.1251, 0.6207], ["Se", "2a", 0, 0.6479, 0.5933]], "relaxed_in": "r²SCAN+rVV10", "starting_structure": "a calculated one from the Open Quantum Materials Database"}, "values": {"host_band_gap_eV": 3.63, "stable_charges": [0, -2], "further_charges_may_be_stable": true, "transition_levels": [{"charges": "0/-2", "above_valence_band_eV": 2.4, "below_conduction_band_eV": 1.23}]}, "ground_state": {"method": "r²SCAN+rVV10", "program": "our DFT code", "energy_above_hull_meV_per_atom": 104, "magnetic_order": "none"}, "notes_on_the_results": {"notes": ["VASP then ran DD-RSH-CAM on three of the defect's structures and on the perfect cell, with the atoms held. Those are the states that were stable in r²SCAN or might become so, and the hybrid hasn't tested any other charge. The valence-band top is the perfect cell's highest level, moved by r²SCAN's step from its k-point to the true top, and the gap of 3.6 eV is DD-RSH-CAM's by our DFT code. DD-RSH-CAM's share of exact exchange falls from 100% at short range to 22% at long range, which is the inverse of the crystal's electronic permittivity, and is half way between at 0.4 Å.", "As the Fermi level rises through the gap, the defect's charge goes from 0 to −2. (0/−2) lies 2.40 eV above the valence-band top and 1.23 eV below the conduction-band bottom. It takes more than one electron at once, but there the charge −1 lies 0.09 eV higher, so near that a negative U isn't shown. No positive state was found to be stable in the gap.", "Counting from the valence-band top, the study from r²SCAN+rVV10's energies, in HSE06's gap of 2.9 eV, has (0/−2) at 1.79 eV. That puts (0/−2) 1.10 eV below HSE06's conduction-band bottom.", "At a charge of −2, it has 6 Ba at 2.89 to 3.40 Å and 2 O at 3.13 to 3.37 Å, and one O atom has moved 1.5 Å away from it. At a charge of 0, it has 1 O at 1.85 Å, and one O atom has moved 1.2 Å away from it.", "At a charge of 0, DD-RSH-CAM leaves a force of 0.9 eV/Å, net of any in the perfect cell, on an atom, so that state might gain up to some tenths of an eV by relaxing.", "At a charge of −2 at least one starting structure didn't settle, or rearranged the whole cell, and is left out. No run was made at a positive charge, since the search stops where PBEsol shows no level of the defect's own for more holes, so such a state isn't ruled out.", "The remaining notes are on the crystal's structure and ground state.", "Another structure of this formula, one built by analogy with a form of Ba₂OTe, in space group P4/nmm, lies 75 meV per atom below the crystal."], "on_the_method": {"known_error": "This sort of defect wasn't checked systematically, but donors' levels deeper than 0.1 eV were 0.4 eV from measured ones on average, and anion vacancies' 0.2 eV."}}, "run_times": {"this_property": ["Our DFT code, r²SCAN DFPT permittivity and Born charges with their ground state (8 atoms, 72 k-points, further k-points of its own for the field's response): 21 s on 16 vCPUs (Intel Xeon).", "Our DFT code, RPA@r²SCAN dielectric matrix at one q-point with its ground state (8 atoms, 2 k-points, 952 empty bands, 150 eV screening cutoff): 12 s on 16 vCPUs (Intel Xeon).", "Our DFT code, DD-RSH-CAM single point (8 atoms, 54 k-points): 36 s on 16 vCPUs (Intel Xeon).", "Our DFT code, DD-RSH-CAM's screened stand-in single point with band energies (8 atoms, 54 k-points, bands at 4 k-points): 2.4 min on 16 vCPUs (Intel Xeon).", "Our DFT code, r²SCAN single point, 2 runs (8 atoms): 15 s (54 k-points) and 27 s (168 k-points) on 4 vCPUs (Intel Xeon).", "Our DFT code, r²SCAN single point with band energies, 3 runs (8 atoms): from 15 s (54 k-points, bands at 4 k-points) to 45 s (54 k-points, bands at 84 k-points) on 4 vCPUs (Intel Xeon), summing to 77 s.", "Our DFT code, HSE06 single point with band energies (8 atoms, 54 k-points, bands at 4 k-points): 80 s on 16 vCPUs (Intel Xeon).", "Our DFT code, r²SCAN DFPT Γ-point phonons, permittivity and Born charges with their ground state (8 atoms, 72 k-points, further k-points of its own for the field's response): 55 s on 16 vCPUs (Intel Xeon).", "pydefect, finite-size charge corrections, 8 runs: 2 to 3 s each on 4 vCPUs, summing to 18 s.", "Its runs, timed or not, include those on the perfect crystal, and the semilocal search for the defect's structures."]}}